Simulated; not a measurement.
{"formula": "CdNi2Cl6", "space_group": "P-31m", "property": "relaxed structure and formation energy", "method": {"name": "r²SCAN+U+rVV10 (U = 2.4 eV on Ni)", "program": "dft", "known_error": "On oxides and halides with a U in our tests, it missed measured formation enthalpies by 0.03 eV per atom and volumes by 2% on average. Its competing phases and elements may have used any of our builds. Put on one zero, their energies agreed within 0.13 meV per atom in nine of ten, but about one magnetic run in fifty ended in another state."}, "notes": ["A learned potential took the relaxation's first steps, and DFT finished it. No distortion of lower symmetry was looked for, except any that an order of spins or orbitals brings, so the crystal may be unstable against one.", "The hull is built from a list of measured and predicted phases of these elements, in the same method. Most of those were relaxed by a learned potential and then loosely by DFT, which in a few left the potential's cell as it was.", "The energies of the metals with a U, and of O₂, F₂ and Cl₂, each have a shift that is fitted to measured formation enthalpies.", "The formation energy is relative to hcp Cd, Ni's fitted energy and Cl₂'s fitted energy.", "Our list of phases has no other structure of this formula, so none was compared.", "Its gap is called direct or indirect in the zone of the magnetic cell, which is twice as large as the crystal's primitive cell and folds its bands.", "In our tests on five chlorides and bromides, the gap in r²SCAN with a U was up to 1.5 eV too narrow.", "r²SCAN+U+rVV10 can choose the wrong magnetic order, or give one to a crystal that really has none."], "values": {"formation_energy_eV_per_atom": -1.126, "energy_above_hull_meV_per_atom": 18, "band_gap_eV": 3.4, "gap_is_direct": false, "least_direct_gap_eV": 3.43, "density_g_per_cm3": 3.77, "volume_Å3_per_atom": 21.64, "magnetic_order": "antiferromagnetic", "kind_of_order_is_decided_in_this_method": true, "net_moment_μB_per_formula_unit": 0.0, "dimensions_of_bonding": 2, "is_polar": false, "nearest_neighbours_Å": {"Ni–Cl": 2.42, "Cd–Cl": 2.61}, "neighbours": {"Cd": "6 Cl at 2.61 Å [CdCl₆ octahedron, angles 85 to 95°]", "Ni": "6 Cl at 2.42 Å [NiCl₆ octahedron, angles 84 to 93°]", "Cl": "2 Ni at 2.42 Å and 1 Cd at 2.61 Å"}, "shortest_distances_of_other_pairs_Å": {"Cd–Ni": 3.59, "Ni–Ni": 3.59}, "lowest_mixture_of_other_formulas": [{"formula": "NiCl2", "space_group": "R-3m", "share_of_atoms": 0.667, "formation_energy_eV_per_atom": -1.039, "structure_is_from": "the Materials Project"}, {"formula": "CdCl2", "space_group": "R-3m", "share_of_atoms": 0.333, "formation_energy_eV_per_atom": -1.354, "structure_is_from": "the Materials Project"}], "energy_above_that_mixture_meV_per_atom": 18}, "structure": {"cell": {"a": 6.216, "c": 5.821}, "sites": [["Cd", "1a", 0, 0, 0], ["Ni", "2c", "1/3", "2/3", 0], ["Cl", "6k", 0.3569, 0, 0.2346]], "relaxed_in": "r²SCAN+U+rVV10 (U = 2.4 eV on Ni)", "before_relaxation": {"source": "a calculated one from the Alexandria database", "space_group": "P-31m", "cell": {"a": 6.272, "c": 6.446}, "sites": [["Cd", "1a", 0, 0, 0], ["Ni", "2c", "1/3", "2/3", 0], ["Cl", "6k", 0.3618, 0, 0.2096]]}}, "notes_on_the_results": {"notes": ["Through its 6 Cl, Cd shares edges with 6 Ni. Through its 6 Cl, Ni shares edges with 3 Cd and 3 Ni.", "The strongest bonds, judged by their lengths, form layers, and the shortest contact between those is Cl–Cl at 3.56 Å.", "Occupations of the d shells' natural orbitals, out of 1 for each spin, with U = 2.4 eV on Ni: Ni, majority 1.00 × 5 and minority 1.00 × 3, 0.17 × 2."]}, "run_times": {"relaxation_and_ground_state": ["The learned potential PET-OMat, first guess at the structure, which DFT may not use (9 atoms): 13 s on 4 vCPUs (Intel Xeon).", "r²SCAN+U+rVV10 single point, 9 runs: from 9 s (9 atoms, 4×4×4 k-mesh, light settings) to 23 s (9 atoms, 150 k-points, spin-polarised, light settings) on 4 vCPUs (Intel Xeon), summing to 2.4 min.", "r²SCAN+U+rVV10 single point, 8 runs (spin-polarised, light settings): from 4 s (18 atoms, 32 k-points) to 19 s (18 atoms, 90 k-points) on 16 vCPUs, summing to 85 s.", "r²SCAN+U+rVV10 relaxation, 5 runs (spin-polarised): from 6 s (9 atoms, 4×4×4 k-mesh, 7 steps) to 23 s (18 atoms, 144 k-points, 2 steps) on 16 vCPUs, summing to 66 s.", "r²SCAN+U+rVV10 single point with band energies, 2 runs (18 atoms, 144 k-points, spin-polarised): 8 s (bands at 16 k-points) and 30 s (bands at 39 k-points) on 16 vCPUs.", "Together these used 61 vCPU-minutes."]}}